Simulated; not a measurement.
{"material": "NbAu₂ on Ge(111)", "family": "metallic compounds on silicon and germanium", "design": {"semiconductor": "Ge", "face": "(111)", "contact": "NbAu2"}, "name": "NbAu₂ on Ge(111)", "semiconductor": "Ge", "semiconductor_face": "(111)", "contact": "NbAu2", "contact_structure": "relaxed from COD 1510446", "contact_space_group": "P6/mmm", "spin": "none, so any magnetic order is left out", "terminating_element": null, "segregated_element": null, "method": "Periodic cells of alternating semiconductor and contact, each with two interfaces and its own orientation of the contact, which takes the strain. The learned potential PET-MAD chose each cell's endings and arrangement. Our DFT code then relaxed all but the semiconductor's middle in r²SCAN (PAW, 480 eV). A barrier joins r²SCAN's Fermi level to the bulk's HSE06 band edges through the electrostatic potential in that middle, with spin–orbit coupling in the valence edge. It and the interface energy are means of the cell's two interfaces. The interface energy is against the bulk semiconductor and the strained contact, whose strain energy is the learned potential's, at the chemical potentials given, which are in the middle of any range that is left free, and against the pure element for any added atoms. That with no reservoir has each cell at the potentials that favour it least, of those that the two crystals allow. A relaxation has settled once its forces are under 0.12 eV/Å and the next step promises under 0.03 eV, or once they are under 0.35 eV/Å and two steps have gained under 0.03 eV.", "check_against_measurements": {"summary": "This method failed its comparison with measurements on such contacts. Against published barriers of 12 compound contacts on Si and Ge, half of them sputtered nitrides and most with one reading, it was 0.30 eV off (root mean square). The difference between two contacts was 0.36 eV off, which is worse than the 0.26 eV of predicting none, and had the right sign in only 7 of 18 pairs that differ by 0.2 eV or more. Three of the nitrides, including the worst miss, had an amorphous layer at the interface, which the calculation lacks, but it fails without them too. SiGe and interface energies are unchecked. So these values are this method's, and aren't known to be a real contact's.", "properties": {}}, "known_limit": "In the comparison with measurements, six of the seven contacts on Ge whose electron barriers were calculated under 0.35 eV measure 0.49 to 0.60 eV. So a low calculated electron barrier on Ge, or a high one for holes, is probably not a real contact's.", "notes": ["every interface is clean and at 0 K; the search lets the outer 3 to 4 Å of each crystal mix, which for a reactive metal can take up most or all of the contact, as that may be only 11 Å thick", "the search is short and can miss the lowest arrangement, and the barriers have no image lowering or band bending", "the k-mesh is shifted to leave out the zone's centre, so states at a band's very edge aren't sampled; a negative barrier means that the Fermi level lies in the band, and its size is rough", "VASP supplied the band edges' small steps from the k-mesh to the true extrema, and the spin–orbit shift"], "caution": "Some of these results are doubtful; see the notes after them.", "electron_barrier_eV": 0.57, "hole_barrier_eV": 0.08, "hse06_band_gap_eV": 0.65, "interface_energy_J_per_m2": 0.91, "interface_energy_with_no_reservoir_J_per_m2": 0.97, "values_are": "means over the cells", "cells_without_a_result": 0, "barrier_standard_error_eV": 0.07, "barrier_standard_error_is": "from the 0.14 eV by which such a contact's cells usually scatter", "chemical_potentials_against_the_elements_eV": {"Ge": 0.0, "Nb": -0.25, "Au": -0.13}, "cells": [{"contact_face": "(0001)", "contact_strains_percent": [-0.6, -0.6], "area_angstrom2": 55.8, "formula": "Au29Ge55Nb12", "electron_barrier_eV": 0.58, "hole_barrier_eV": 0.07, "interface_energy_J_per_m2": 0.92, "rough_electron_barriers_at_the_semiconductors_upper_and_lower_faces_from_the_field_in_its_middle_eV": [0.72, 0.43], "k_mesh": [4, 4, 1], "largest_force_eV_per_angstrom": 0.062, "relaxation_settled": true, "thickest_mixed_layer_angstrom": 0.1, "contact_atoms": 41, "contact_atoms_over_3.6_angstrom_from_the_semiconductors": 23, "structure_from_the_learned_potential": {"lattice_angstrom": [[8.027, 0.0, 0.0], [-4.013, 6.951, 0.0], [-0.76, 3.437, 35.568]], "species": ["Au", "Au", "Au", "Au", "Au", "Au", "Nb", "Nb", "Nb", "Au", "Au", "Au", "Au", "Au", "Ge", "Ge", "Ge", "Ge", "Ge", "Ge", "Ge", "Ge", "Ge", "Ge", "Ge", "Ge", "Ge", "Ge", "Ge", "Ge", "Ge", "Ge", "Ge", "Ge", "Ge", "Ge", "Ge", "Ge", "Ge", "Ge", "Ge", "Ge", "Ge", "Ge", "Ge", "Ge", "Ge", "Ge", "Ge", "Ge", "Ge", "Ge", "Ge", "Ge", "Ge", "Ge", "Ge", "Ge", "Ge", "Ge", "Ge", "Ge", "Ge", "Ge", "Ge", "Ge", "Au", "Ge", "Ge", "Ge", "Au", "Au", "Au", "Au", "Au", "Nb", "Nb", "Nb", "Au", "Au", "Au", "Au", "Au", "Au", "Nb", "Nb", "Nb", "Au", "Au", "Au", "Au", "Au", "Au", "Nb", "Nb", "Nb"], "cartesian_positions_angstrom": [[-1.259, 4.676, -14.888], [2.756, 2.367, -14.881], [6.763, 0.052, -16.069], [3.995, 4.851, -14.812], [-0.012, 2.194, -14.796], [4.267, 0.044, -14.757], [5.364, 2.51, -13.527], [1.336, 4.534, -13.508], [1.527, 0.046, -13.489], [-1.13, 4.962, -12.107], [2.92, 2.043, -12.098], [6.506, 0.042, -12.877], [3.98, 4.708, -12.033], [-0.03, 2.317, -12.001], [0.257, 6.962, -11.457], [5.658, 3.002, -10.948], [1.672, 3.996, -10.945], [0.504, 0.032, -11.023], [0.063, 6.946, -8.822], [5.963, 3.416, -8.553], [1.945, 3.528, -8.556], [0.079, 0.013, -8.599], [-0.065, 4.682, -7.794], [2.098, 1.169, -7.821], [6.034, 1.097, -7.784], [3.991, 4.646, -7.777], [2.007, 1.158, -5.325], [0.0, 4.634, -5.325], [6.02, 1.158, -5.325], [4.013, 4.634, -5.325], [4.013, 2.317, -4.506], [2.007, 5.793, -4.506], [0.0, 2.317, -4.506], [-2.007, 5.793, -4.506], [4.013, 2.317, -2.048], [2.007, 5.793, -2.048], [0.0, 2.317, -2.048], [-2.007, 5.793, -2.048], [-2.007, 3.476, -1.229], [-4.013, 6.951, -1.229], [2.007, 3.476, -1.229], [0.0, 6.951, -1.229], [6.02, 3.476, 1.229], [4.013, 6.951, 1.229], [2.007, 3.476, 1.229], [0.0, 6.951, 1.229], [0.0, 4.634, 2.048], [2.007, 1.158, 2.048], [4.013, 4.634, 2.048], [6.02, 1.158, 2.048], [0.0, 4.634, 4.506], [2.007, 1.158, 4.506], [4.013, 4.634, 4.506], [6.02, 1.158, 4.506], [2.007, 5.793, 5.325], [4.013, 2.317, 5.325], [-2.007, 5.793, 5.325], [0.0, 2.317, 5.325], [-1.911, 5.802, 7.782], [-0.044, 2.233, 7.79], [3.957, 2.394, 7.782], [2.008, 5.79, 7.822], [-2.013, 3.476, 8.555], [-3.944, 6.838, 8.669], [4.078, 0.117, 8.667], [1.87, 3.469, 8.672], [5.907, 3.473, 10.944], [4.489, 6.134, 11.073], [1.112, 3.48, 11.1], [4.498, 0.805, 11.076], [7.285, 1.381, 12.272], [2.029, 1.124, 12.157], [2.03, 5.83, 12.177], [3.504, 3.475, 12.359], [-0.744, 5.573, 12.272], [4.589, 5.962, 13.713], [0.858, 3.481, 13.737], [4.588, 1.001, 13.714], [6.013, 3.478, 13.712], [7.278, 1.309, 15.101], [2.01, 1.16, 15.027], [2.008, 5.802, 15.035], [3.515, 3.481, 15.145], [-0.751, 5.65, 15.101], [0.878, 3.484, 16.517], [4.58, 5.978, 16.504], [4.58, 0.99, 16.51], [6.028, 3.481, 16.561], [2.006, 5.798, 17.875], [2.007, 1.168, 17.872], [7.265, 1.328, 17.933], [3.532, 3.483, 17.954], [-0.762, 5.638, 17.936], [0.862, 3.485, 19.318], [4.581, 5.977, 19.274], [4.582, 0.997, 19.282]]}, "structure_relaxed_in_r2scan": {"lattice_angstrom": [[8.027, 0.0, 0.0], [-4.013, 6.951, 0.0], [-0.782, 3.46, 35.546]], "species": ["Au", "Au", "Au", "Au", "Au", "Au", "Nb", "Nb", "Nb", "Au", "Au", "Au", "Au", "Au", "Ge", "Ge", "Ge", "Ge", "Ge", "Ge", "Ge", "Ge", "Ge", "Ge", "Ge", "Ge", "Ge", "Ge", "Ge", "Ge", "Ge", "Ge", "Ge", "Ge", "Ge", "Ge", "Ge", "Ge", "Ge", "Ge", "Ge", "Ge", "Ge", "Ge", "Ge", "Ge", "Ge", "Ge", "Ge", "Ge", "Ge", "Ge", "Ge", "Ge", "Ge", "Ge", "Ge", "Ge", "Ge", "Ge", "Ge", "Ge", "Ge", "Ge", "Ge", "Ge", "Au", "Ge", "Ge", "Ge", "Au", "Au", "Au", "Au", "Au", "Nb", "Nb", "Nb", "Au", "Au", "Au", "Au", "Au", "Au", "Nb", "Nb", "Nb", "Au", "Au", "Au", "Au", "Au", "Au", "Nb", "Nb", "Nb"], "cartesian_positions_angstrom": [[-1.247, 4.654, -14.875], [2.761, 2.325, -14.869], [6.776, 0.01, -16.04], [4.019, 4.787, -14.815], [-0.008, 2.185, -14.82], [4.274, 0.016, -14.751], [5.367, 2.466, -13.464], [1.352, 4.467, -13.487], [1.486, 0.004, -13.51], [-1.082, 5.017, -12.104], [2.892, 2.017, -12.085], [6.505, -0.007, -12.816], [3.998, 4.68, -12.048], [-0.049, 2.295, -12.044], [0.292, 6.993, -11.39], [5.721, 3.059, -10.925], [1.677, 3.986, -10.932], [0.541, 0.019, -11.016], [0.078, 6.951, -8.798], [5.964, 3.445, -8.534], [1.947, 3.532, -8.548], [0.062, 0.036, -8.6], [-0.059, 4.689, -7.788], [2.1, 1.167, -7.827], [6.024, 1.126, -7.774], [3.981, 4.67, -7.776], [2.007, 1.158, -5.325], [0.0, 4.634, -5.325], [6.02, 1.158, -5.325], [4.013, 4.634, -5.325], [4.013, 2.317, -4.506], [2.007, 5.793, -4.506], [0.0, 2.317, -4.506], [-2.007, 5.793, -4.506], [4.013, 2.317, -2.048], [2.007, 5.793, -2.048], [0.0, 2.317, -2.048], [-2.007, 5.793, -2.048], [-2.007, 3.476, -1.229], [-4.013, 6.951, -1.229], [2.007, 3.476, -1.229], [0.0, 6.951, -1.229], [6.02, 3.476, 1.229], [4.013, 6.951, 1.229], [2.007, 3.476, 1.229], [0.0, 6.951, 1.229], [0.0, 4.634, 2.048], [2.007, 1.158, 2.048], [4.013, 4.634, 2.048], [6.02, 1.158, 2.048], [0.0, 4.634, 4.506], [2.007, 1.158, 4.506], [4.013, 4.634, 4.506], [6.02, 1.158, 4.506], [2.007, 5.793, 5.325], [4.013, 2.317, 5.325], [-2.007, 5.793, 5.325], [0.0, 2.317, 5.325], [-1.92, 5.799, 7.792], [-0.048, 2.237, 7.785], [3.973, 2.413, 7.774], [2.006, 5.779, 7.812], [-2.004, 3.485, 8.576], [-3.958, 6.844, 8.644], [4.077, 0.122, 8.61], [1.878, 3.463, 8.656], [5.902, 3.289, 10.968], [4.395, 6.232, 11.07], [1.176, 3.486, 11.072], [4.439, 0.747, 11.007], [7.336, 1.353, 12.384], [2.076, 1.161, 12.169], [1.956, 5.863, 12.208], [3.506, 3.563, 12.376], [-0.825, 5.534, 12.263], [4.602, 5.975, 13.722], [0.852, 3.5, 13.732], [4.594, 1.026, 13.654], [6.014, 3.484, 13.748], [7.267, 1.324, 15.163], [2.008, 1.164, 15.031], [2.007, 5.806, 15.051], [3.522, 3.483, 15.152], [-0.752, 5.653, 15.094], [0.886, 3.475, 16.48], [4.571, 5.988, 16.491], [4.57, 0.977, 16.481], [6.018, 3.487, 16.589], [2.008, 5.792, 17.878], [1.999, 1.158, 17.87], [7.26, 1.321, 17.946], [3.522, 3.474, 17.951], [-0.76, 5.635, 17.916], [0.839, 3.475, 19.328], [4.581, 5.946, 19.312], [4.581, 0.989, 19.286]]}}, {"contact_face": "(11-21)", "contact_strains_percent": [-0.6, -3.4], "area_angstrom2": 55.8, "formula": "Au29Ge55Nb15", "electron_barrier_eV": 0.43, "hole_barrier_eV": 0.22, "interface_energy_J_per_m2": 0.8, "depth_of_the_deepest_atom_whose_bonding_differs_from_the_bulks_angstrom": 4.1, "k_mesh": [4, 4, 1], "largest_force_eV_per_angstrom": 0.066, "relaxation_settled": true, "thickest_mixed_layer_angstrom": 2.1, "contact_atoms": 44, "contact_atoms_over_3.6_angstrom_from_the_semiconductors": 21, "structure_from_the_learned_potential": {"lattice_angstrom": [[0.0, 6.951, 0.0], [-8.027, 0.0, 0.0], [3.331, -1.896, 36.052]], "species": ["Nb", "Nb", "Au", "Au", "Au", "Au", "Nb", "Nb", "Au", "Au", "Au", "Au", "Au", "Ge", "Ge", "Ge", "Ge", "Ge", "Ge", "Ge", "Ge", "Ge", "Ge", "Ge", "Ge", "Ge", "Ge", "Ge", "Ge", "Ge", "Ge", "Ge", "Ge", "Ge", "Ge", "Ge", "Ge", "Ge", "Ge", "Ge", "Ge", "Ge", "Ge", "Ge", "Ge", "Ge", "Ge", "Ge", "Ge", "Ge", "Ge", "Ge", "Ge", "Ge", "Ge", "Ge", "Ge", "Ge", "Ge", "Ge", "Ge", "Ge", "Ge", "Ge", "Ge", "Nb", "Au", "Ge", "Ge", "Nb", "Nb", "Au", "Au", "Au", "Ge", "Nb", "Nb", "Au", "Au", "Au", "Au", "Nb", "Nb", "Au", "Au", "Au", "Au", "Nb", "Nb", "Au", "Au", "Au", "Au", "Nb", "Nb", "Au", "Au", "Au", "Au"], "cartesian_positions_angstrom": [[-5.959, 2.108, -15.399], [-1.923, 5.607, -15.194], [-3.286, 3.013, -14.48], [-7.333, 6.607, -14.336], [-0.561, 3.093, -14.352], [-4.538, 6.814, -14.233], [-5.865, 4.189, -13.697], [-1.85, 0.776, -12.949], [-6.967, 1.78, -12.575], [-3.236, 5.061, -12.542], [-0.447, 4.997, -12.334], [-4.25, 2.366, -12.004], [-5.906, 6.27, -11.614], [-1.842, 3.047, -11.308], [-6.189, 3.785, -11.043], [-3.594, 0.144, -10.999], [-0.276, 0.238, -10.964], [-1.999, 3.415, -8.766], [-6.053, 3.49, -8.609], [-3.938, 6.929, -8.577], [-8.043, 6.954, -8.551], [-3.983, 4.59, -7.824], [-5.991, 1.147, -7.814], [-0.053, 4.61, -7.796], [-1.989, 1.187, -7.739], [-6.02, 1.158, -5.325], [0.0, 4.634, -5.325], [-2.007, 1.158, -5.325], [-4.013, 4.634, -5.325], [-4.013, 2.317, -4.506], [-6.02, 5.793, -4.506], [0.0, 2.317, -4.506], [-2.007, 5.793, -4.506], [-4.013, 2.317, -2.048], [-6.02, 5.793, -2.048], [0.0, 2.317, -2.048], [-2.007, 5.793, -2.048], [-2.007, 3.476, -1.229], [-4.013, 6.951, -1.229], [-6.02, 3.476, -1.229], [0.0, 6.951, -1.229], [-2.007, 3.476, 1.229], [-4.013, 6.951, 1.229], [-6.02, 3.476, 1.229], [0.0, 6.951, 1.229], [0.0, 4.634, 2.048], [-2.007, 1.158, 2.048], [-4.013, 4.634, 2.048], [-6.02, 1.158, 2.048], [0.0, 4.634, 4.506], [-2.007, 1.158, 4.506], [-4.013, 4.634, 4.506], [-6.02, 1.158, 4.506], [-6.02, 5.793, 5.325], [0.0, 2.317, 5.325], [-2.007, 5.793, 5.325], [-4.013, 2.317, 5.325], [-6.014, 5.832, 7.788], [-0.117, 2.364, 7.777], [-3.982, 2.349, 7.794], [-1.895, 5.784, 7.788], [-3.956, 6.931, 8.488], [-6.041, 3.496, 8.59], [-7.917, 0.077, 8.803], [-2.104, 3.57, 8.906], [-7.942, 2.444, 10.458], [-1.373, 6.51, 10.828], [-4.014, 6.21, 10.837], [-5.298, 2.811, 10.933], [-2.697, 3.85, 11.584], [-6.711, 0.408, 11.655], [-0.023, 4.712, 12.307], [-3.92, 1.284, 12.438], [-5.373, 4.858, 12.472], [-1.323, 1.552, 12.516], [-6.683, 2.432, 13.418], [-2.663, 5.866, 13.448], [-0.052, 6.888, 14.159], [-4.01, 3.41, 14.286], [-1.321, 3.428, 14.308], [-5.362, 6.93, 14.342], [-6.68, 4.528, 15.27], [-2.684, 1.025, 15.293], [-5.325, 2.054, 16.179], [-1.301, 5.533, 16.122], [0.031, 1.97, 16.095], [-3.995, 5.495, 16.154], [-6.664, 6.542, 17.089], [-2.651, 3.076, 17.07], [-5.325, 4.097, 18.022], [-1.307, 0.652, 17.996], [0.028, 4.036, 17.914], [-3.995, 0.621, 18.008], [-6.642, 1.674, 19.021], [-2.648, 5.119, 18.888], [-5.32, 6.132, 19.853], [-1.259, 2.766, 19.876], [0.034, 6.06, 19.729], [-3.965, 2.696, 19.848]]}, "structure_relaxed_in_r2scan": {"lattice_angstrom": [[0.0, 6.951, 0.0], [-8.027, 0.0, 0.0], [3.261, -1.925, 36.028]], "species": ["Nb", "Nb", "Au", "Au", "Au", "Au", "Nb", "Nb", "Au", "Au", "Au", "Au", "Au", "Ge", "Ge", "Ge", "Ge", "Ge", "Ge", "Ge", "Ge", "Ge", "Ge", "Ge", "Ge", "Ge", "Ge", "Ge", "Ge", "Ge", "Ge", "Ge", "Ge", "Ge", "Ge", "Ge", "Ge", "Ge", "Ge", "Ge", "Ge", "Ge", "Ge", "Ge", "Ge", "Ge", "Ge", "Ge", "Ge", "Ge", "Ge", "Ge", "Ge", "Ge", "Ge", "Ge", "Ge", "Ge", "Ge", "Ge", "Ge", "Ge", "Ge", "Ge", "Ge", "Nb", "Au", "Ge", "Ge", "Nb", "Nb", "Au", "Au", "Au", "Ge", "Nb", "Nb", "Au", "Au", "Au", "Au", "Nb", "Nb", "Au", "Au", "Au", "Au", "Nb", "Nb", "Au", "Au", "Au", "Au", "Nb", "Nb", "Au", "Au", "Au", "Au"], "cartesian_positions_angstrom": [[-5.877, 2.074, -15.362], [-1.879, 5.545, -15.273], [-3.206, 3.046, -14.445], [-7.314, 6.594, -14.299], [-0.495, 3.099, -14.324], [-4.509, 6.776, -14.263], [-5.823, 4.154, -13.692], [-1.843, 0.87, -12.819], [-6.988, 1.733, -12.518], [-3.198, 5.072, -12.564], [-0.389, 4.963, -12.28], [-4.309, 2.358, -12.031], [-5.871, 6.241, -11.624], [-1.887, 3.082, -11.234], [-6.287, 3.772, -11.043], [-3.589, 0.142, -10.986], [-0.282, 0.2, -10.915], [-2.03, 3.435, -8.732], [-6.07, 3.499, -8.609], [-3.94, 6.937, -8.582], [-8.028, 6.95, -8.524], [-4.005, 4.603, -7.82], [-5.985, 1.148, -7.814], [-0.066, 4.605, -7.789], [-1.988, 1.185, -7.74], [-6.02, 1.158, -5.325], [0.0, 4.634, -5.325], [-2.007, 1.158, -5.325], [-4.013, 4.634, -5.325], [-4.013, 2.317, -4.506], [-6.02, 5.793, -4.506], [0.0, 2.317, -4.506], [-2.007, 5.793, -4.506], [-4.013, 2.317, -2.048], [-6.02, 5.793, -2.048], [0.0, 2.317, -2.048], [-2.007, 5.793, -2.048], [-2.007, 3.476, -1.229], [-4.013, 6.951, -1.229], [-6.02, 3.476, -1.229], [0.0, 6.951, -1.229], [-2.007, 3.476, 1.229], [-4.013, 6.951, 1.229], [-6.02, 3.476, 1.229], [0.0, 6.951, 1.229], [0.0, 4.634, 2.048], [-2.007, 1.158, 2.048], [-4.013, 4.634, 2.048], [-6.02, 1.158, 2.048], [0.0, 4.634, 4.506], [-2.007, 1.158, 4.506], [-4.013, 4.634, 4.506], [-6.02, 1.158, 4.506], [-6.02, 5.793, 5.325], [0.0, 2.317, 5.325], [-2.007, 5.793, 5.325], [-4.013, 2.317, 5.325], [-6.052, 5.826, 7.794], [-0.181, 2.354, 7.783], [-3.995, 2.341, 7.794], [-1.923, 5.788, 7.775], [-3.987, 6.913, 8.485], [-6.07, 3.468, 8.569], [-7.977, 0.082, 8.781], [-2.157, 3.586, 8.942], [-7.98, 2.497, 10.499], [-1.27, 6.489, 10.864], [-3.894, 6.235, 10.831], [-5.324, 2.885, 10.934], [-2.599, 3.881, 11.633], [-6.715, 0.504, 11.705], [0.043, 4.746, 12.414], [-3.942, 1.32, 12.418], [-5.309, 4.915, 12.472], [-1.318, 1.528, 12.56], [-6.63, 2.494, 13.484], [-2.617, 5.918, 13.456], [-0.018, 6.942, 14.24], [-3.983, 3.432, 14.298], [-1.294, 3.426, 14.335], [-5.324, 6.939, 14.357], [-6.648, 4.573, 15.344], [-2.674, 1.069, 15.328], [-5.308, 2.047, 16.169], [-1.296, 5.516, 16.124], [0.045, 2.0, 16.152], [-3.978, 5.493, 16.16], [-6.65, 6.53, 17.093], [-2.638, 3.068, 17.075], [-5.32, 4.078, 18.002], [-1.303, 0.607, 17.986], [0.026, 4.053, 17.95], [-3.99, 0.614, 18.006], [-6.653, 1.625, 18.976], [-2.649, 5.102, 18.926], [-5.308, 6.108, 19.846], [-1.284, 2.696, 19.834], [0.039, 6.064, 19.767], [-3.984, 2.671, 19.838]]}}, {"contact_face": "(11-21)", "contact_strains_percent": [-0.6, -3.4], "area_angstrom2": 55.8, "formula": "Au26Ge57Nb12", "electron_barrier_eV": 0.7, "hole_barrier_eV": -0.05, "interface_energy_J_per_m2": 0.89, "rough_electron_barriers_at_the_semiconductors_upper_and_lower_faces_from_the_field_in_its_middle_eV": [0.63, 0.77], "k_mesh": [4, 4, 1], "largest_force_eV_per_angstrom": 0.206, "relaxation_settled": true, "thickest_mixed_layer_angstrom": 0.0, "contact_atoms": 38, "contact_atoms_over_3.6_angstrom_from_the_semiconductors": 24, "structure_from_the_learned_potential": {"lattice_angstrom": [[0.0, 6.951, 0.0], [-8.027, 0.0, 0.0], [-3.003, -3.083, 35.572]], "species": ["Nb", "Nb", "Au", "Au", "Au", "Au", "Nb", "Nb", "Au", "Au", "Au", "Au", "Ge", "Ge", "Ge", "Ge", "Ge", "Ge", "Ge", "Ge", "Ge", "Ge", "Ge", "Ge", "Ge", "Ge", "Ge", "Ge", "Ge", "Ge", "Ge", "Ge", "Ge", "Ge", "Ge", "Ge", "Ge", "Ge", "Ge", "Ge", "Ge", "Ge", "Ge", "Ge", "Ge", "Ge", "Ge", "Ge", "Ge", "Ge", "Ge", "Ge", "Ge", "Ge", "Ge", "Ge", "Ge", "Ge", "Ge", "Ge", "Ge", "Ge", "Ge", "Ge", "Ge", "Ge", "Ge", "Ge", "Ge", "Au", "Au", "Nb", "Nb", "Au", "Au", "Au", "Au", "Nb", "Nb", "Au", "Au", "Au", "Au", "Nb", "Nb", "Au", "Au", "Au", "Au", "Nb", "Nb", "Au", "Au", "Au", "Au"], "cartesian_positions_angstrom": [[-2.011, 5.204, -14.943], [-6.031, 1.877, -14.731], [-0.659, 0.613, -13.822], [-3.36, 0.608, -13.828], [-4.594, 4.331, -13.734], [-7.46, 4.337, -13.739], [-2.014, 3.028, -13.281], [-6.024, 6.786, -13.018], [-2.006, 5.644, -12.019], [-7.517, 2.22, -11.875], [-4.53, 2.216, -11.882], [-6.023, 4.563, -11.118], [-4.205, 6.658, -11.078], [-7.838, 6.656, -11.076], [-1.992, 3.34, -10.835], [-6.016, 3.513, -8.824], [-4.017, 6.936, -8.621], [-8.014, 6.936, -8.617], [-2.002, 3.498, -8.458], [-6.016, 1.211, -7.84], [-2.002, 1.138, -7.792], [-4.07, 4.626, -7.77], [-7.963, 4.625, -7.768], [-6.02, 1.158, -5.325], [0.0, 4.634, -5.325], [-2.007, 1.158, -5.325], [-4.013, 4.634, -5.325], [-4.013, 2.317, -4.506], [-6.02, 5.793, -4.506], [0.0, 2.317, -4.506], [-2.007, 5.793, -4.506], [-4.013, 2.317, -2.048], [-6.02, 5.793, -2.048], [0.0, 2.317, -2.048], [-2.007, 5.793, -2.048], [-2.007, 3.476, -1.229], [-4.013, 6.951, -1.229], [-6.02, 3.476, -1.229], [0.0, 6.951, -1.229], [-2.007, 3.476, 1.229], [-4.013, 6.951, 1.229], [-6.02, 3.476, 1.229], [0.0, 6.951, 1.229], [0.0, 4.634, 2.048], [-2.007, 1.158, 2.048], [-4.013, 4.634, 2.048], [-6.02, 1.158, 2.048], [0.0, 4.634, 4.506], [-2.007, 1.158, 4.506], [-4.013, 4.634, 4.506], [-6.02, 1.158, 4.506], [-6.02, 5.793, 5.325], [0.0, 2.317, 5.325], [-2.007, 5.793, 5.325], [-4.013, 2.317, 5.325], [-2.047, 5.812, 7.781], [-3.984, 2.339, 7.782], [-7.994, 2.298, 7.796], [-6.059, 5.775, 7.796], [-1.953, 3.502, 8.579], [-4.076, 0.029, 8.581], [-5.993, 3.453, 8.665], [-0.039, 6.926, 8.665], [-1.765, 3.58, 11.012], [-4.272, 0.1, 11.013], [-0.03, 6.86, 11.15], [-6.015, 3.379, 11.151], [-2.26, 1.285, 11.784], [-3.782, 4.755, 11.782], [-7.912, 4.577, 12.393], [-6.153, 1.098, 12.392], [-5.189, 3.474, 13.649], [-0.853, 6.948, 13.649], [-2.538, 2.35, 14.105], [-3.503, 5.834, 14.099], [-7.764, 2.443, 14.331], [-6.3, 5.924, 14.326], [-5.062, 1.357, 15.317], [-0.983, 4.83, 15.31], [-7.72, 0.364, 16.214], [-3.644, 3.82, 16.09], [-2.4, 0.337, 16.095], [-6.354, 3.854, 16.211], [-1.015, 2.805, 17.067], [-5.029, 6.277, 17.078], [-7.73, 5.238, 18.037], [-3.657, 1.758, 17.982], [-2.383, 5.237, 17.982], [-6.347, 1.765, 18.021], [-1.015, 0.727, 18.962], [-5.021, 4.214, 18.967], [-7.711, 3.165, 19.85], [-3.637, 6.639, 19.87], [-2.341, 3.176, 19.834], [-6.396, 6.635, 19.872]]}, "structure_relaxed_in_r2scan": {"lattice_angstrom": [[0.0, 6.951, 0.0], [-8.027, 0.0, 0.0], [-2.986, -3.044, 35.574]], "species": ["Nb", "Nb", "Au", "Au", "Au", "Au", "Nb", "Nb", "Au", "Au", "Au", "Au", "Ge", "Ge", "Ge", "Ge", "Ge", "Ge", "Ge", "Ge", "Ge", "Ge", "Ge", "Ge", "Ge", "Ge", "Ge", "Ge", "Ge", "Ge", "Ge", "Ge", "Ge", "Ge", "Ge", "Ge", "Ge", "Ge", "Ge", "Ge", "Ge", "Ge", "Ge", "Ge", "Ge", "Ge", "Ge", "Ge", "Ge", "Ge", "Ge", "Ge", "Ge", "Ge", "Ge", "Ge", "Ge", "Ge", "Ge", "Ge", "Ge", "Ge", "Ge", "Ge", "Ge", "Ge", "Ge", "Ge", "Ge", "Au", "Au", "Nb", "Nb", "Au", "Au", "Au", "Au", "Nb", "Nb", "Au", "Au", "Au", "Au", "Nb", "Nb", "Au", "Au", "Au", "Au", "Nb", "Nb", "Au", "Au", "Au", "Au"], "cartesian_positions_angstrom": [[-2.05, 5.118, -14.911], [-6.056, 1.842, -14.735], [-0.686, 0.519, -13.796], [-3.392, 0.499, -13.791], [-4.658, 4.226, -13.779], [-7.485, 4.238, -13.736], [-2.067, 2.987, -13.279], [-6.052, 6.72, -13.042], [-1.981, 5.564, -12.03], [-7.589, 2.164, -11.841], [-4.563, 2.134, -11.865], [-6.019, 4.475, -11.171], [-4.168, 6.622, -11.066], [-7.87, 6.663, -11.04], [-1.976, 3.244, -10.81], [-6.011, 3.522, -8.821], [-4.019, 6.969, -8.609], [-8.013, 6.967, -8.589], [-1.997, 3.521, -8.437], [-6.014, 1.231, -7.83], [-2.005, 1.15, -7.781], [-4.07, 4.645, -7.776], [-7.954, 4.64, -7.773], [-6.02, 1.158, -5.325], [0.0, 4.634, -5.325], [-2.007, 1.158, -5.325], [-4.013, 4.634, -5.325], [-4.013, 2.317, -4.506], [-6.02, 5.793, -4.506], [0.0, 2.317, -4.506], [-2.007, 5.793, -4.506], [-4.013, 2.317, -2.048], [-6.02, 5.793, -2.048], [0.0, 2.317, -2.048], [-2.007, 5.793, -2.048], [-2.007, 3.476, -1.229], [-4.013, 6.951, -1.229], [-6.02, 3.476, -1.229], [0.0, 6.951, -1.229], [-2.007, 3.476, 1.229], [-4.013, 6.951, 1.229], [-6.02, 3.476, 1.229], [0.0, 6.951, 1.229], [0.0, 4.634, 2.048], [-2.007, 1.158, 2.048], [-4.013, 4.634, 2.048], [-6.02, 1.158, 2.048], [0.0, 4.634, 4.506], [-2.007, 1.158, 4.506], [-4.013, 4.634, 4.506], [-6.02, 1.158, 4.506], [-6.02, 5.793, 5.325], [0.0, 2.317, 5.325], [-2.007, 5.793, 5.325], [-4.013, 2.317, 5.325], [-2.037, 5.824, 7.78], [-3.984, 2.348, 7.782], [-7.989, 2.322, 7.794], [-6.057, 5.8, 7.793], [-1.955, 3.509, 8.56], [-4.065, 0.032, 8.564], [-5.986, 3.474, 8.662], [-0.036, 6.947, 8.662], [-1.768, 3.568, 10.99], [-4.248, 0.089, 10.997], [0.041, 6.903, 11.142], [-6.063, 3.43, 11.142], [-2.261, 1.314, 11.812], [-3.751, 4.787, 11.821], [-7.95, 4.586, 12.39], [-6.101, 1.11, 12.385], [-5.117, 3.413, 13.646], [-0.918, 6.888, 13.653], [-2.499, 2.372, 14.146], [-3.536, 5.846, 14.157], [-7.76, 2.432, 14.277], [-6.305, 5.907, 14.279], [-5.041, 1.33, 15.266], [-0.996, 4.8, 15.278], [-7.701, 0.35, 16.154], [-3.642, 3.786, 16.134], [-2.391, 0.314, 16.136], [-6.358, 3.819, 16.153], [-1.016, 2.739, 17.122], [-5.022, 6.223, 17.082], [-7.709, 5.216, 17.988], [-3.677, 1.721, 18.015], [-2.36, 5.196, 18.018], [-6.359, 1.742, 17.998], [-1.016, 0.752, 18.832], [-5.024, 4.243, 18.877], [-7.707, 3.155, 19.842], [-3.645, 6.593, 19.887], [-2.343, 3.137, 19.868], [-6.41, 6.59, 19.862]]}}, {"contact_face": "(10-10)", "contact_strains_percent": [-1.4, -3.2], "area_angstrom2": 97.6, "formula": "Au59Ge113Nb24", "electron_barrier_eV": 0.56, "hole_barrier_eV": 0.09, "interface_energy_J_per_m2": 1.02, "k_mesh": [4, 4, 1], "largest_force_eV_per_angstrom": 0.103, "relaxation_settled": true, "thickest_mixed_layer_angstrom": 0.2, "contact_atoms": 83, "contact_atoms_over_3.6_angstrom_from_the_semiconductors": 60, "structure_from_the_learned_potential": {"lattice_angstrom": [[-2.007, 10.427, 0.0], [-8.027, -6.951, 0.0], [1.014, -3.336, 41.414]], "species": ["Nb", "Nb", "Nb", "Nb", "Nb", "Nb", "Nb", "Nb", "Au", "Au", "Au", "Au", "Au", "Au", "Au", "Au", "Au", "Au", "Ge", "Au", "Au", "Au", "Ge", "Ge", "Ge", "Ge", "Ge", "Ge", "Ge", "Ge", "Ge", "Ge", "Ge", "Ge", "Ge", "Ge", "Ge", "Ge", "Ge", "Ge", "Ge", "Ge", "Ge", "Ge", "Ge", "Ge", "Ge", "Ge", "Ge", "Ge", "Ge", "Ge", "Ge", "Ge", "Ge", "Ge", "Ge", "Ge", "Ge", "Ge", "Ge", "Ge", "Ge", "Ge", "Ge", "Ge", "Ge", "Ge", "Ge", "Ge", "Ge", "Ge", "Ge", "Ge", "Ge", "Ge", "Ge", "Ge", "Ge", "Ge", "Ge", "Ge", "Ge", "Ge", "Ge", "Ge", "Ge", "Ge", "Ge", "Ge", "Ge", "Ge", "Ge", "Ge", "Ge", "Ge", "Ge", "Ge", "Ge", "Ge", "Ge", "Ge", "Ge", "Ge", "Ge", "Ge", "Ge", "Ge", "Ge", "Ge", "Ge", "Ge", "Ge", "Ge", "Ge", "Ge", "Ge", "Ge", "Ge", "Ge", "Ge", "Ge", "Ge", "Ge", "Ge", "Ge", "Ge", "Ge", "Ge", "Ge", "Ge", "Ge", "Ge", "Ge", "Au", "Au", "Au", "Au", "Au", "Au", "Au", "Au", "Au", "Au", "Au", "Au", "Au", "Au", "Nb", "Nb", "Nb", "Nb", "Nb", "Nb", "Nb", "Nb", "Au", "Au", "Au", "Au", "Au", "Au", "Au", "Au", "Au", "Au", "Au", "Au", "Au", "Au", "Au", "Au", "Nb", "Nb", "Nb", "Nb", "Nb", "Nb", "Nb", "Nb", "Au", "Au", "Au", "Au", "Au", "Au", "Au", "Au", "Au", "Au", "Au", "Au", "Au", "Au", "Au", "Au"], "cartesian_positions_angstrom": [[-8.727, 3.473, -16.814], [-7.713, -1.741, -16.725], [-2.723, 8.744, -16.699], [-1.729, 3.453, -16.673], [-6.708, 5.207, -16.746], [-5.699, 0.007, -16.654], [-4.764, 7.026, -16.633], [-3.752, 1.754, -16.6], [-4.218, 4.45, -15.316], [-3.186, -0.817, -15.293], [-5.372, -2.649, -15.242], [-6.456, 2.689, -15.254], [-0.844, 0.757, -15.167], [-1.763, 5.759, -14.693], [-8.022, -3.44, -14.435], [-9.009, 1.94, -14.437], [-8.202, 4.916, -14.422], [-7.089, -0.552, -14.236], [-5.756, 6.098, -14.174], [-3.564, 7.791, -14.09], [-2.629, 2.574, -14.07], [-4.811, 0.925, -13.968], [-7.959, -4.642, -12.087], [-1.986, 5.845, -12.098], [-8.066, 2.276, -12.072], [-1.975, -1.185, -11.986], [-6.028, -1.097, -11.932], [-4.015, 2.314, -11.857], [-5.986, 5.816, -11.748], [-1.937, 3.52, -11.192], [-10.014, 3.481, -11.144], [-6.075, 3.438, -11.131], [-3.974, -0.027, -11.091], [-6.037, -3.432, -11.098], [-8.052, 0.02, -11.08], [-3.933, 6.959, -11.022], [-1.993, 3.478, -8.679], [-10.034, 3.493, -8.66], [-6.032, 3.465, -8.646], [-3.998, -0.014, -8.611], [-6.019, -3.46, -8.625], [-8.037, -0.001, -8.612], [-3.982, 6.945, -8.567], [-1.998, 1.17, -7.796], [-8.03, 4.641, -7.796], [-4.005, 4.612, -7.796], [-6.02, 1.147, -7.792], [-8.032, -2.316, -7.784], [-4.001, -2.327, -7.778], [-1.993, 8.136, -7.776], [-8.027, -2.317, -5.325], [-2.007, 8.11, -5.325], [-6.02, 1.158, -5.325], [-8.027, 4.634, -5.325], [-2.007, 1.158, -5.325], [-4.013, 4.634, -5.325], [-4.013, -2.317, -5.325], [-6.02, -1.158, -4.506], [-8.027, 2.317, -4.506], [-4.013, 2.317, -4.506], [-6.02, 5.793, -4.506], [-8.027, -4.634, -4.506], [-2.007, 5.793, -4.506], [-2.007, -1.158, -4.506], [-6.02, -1.158, -2.048], [-8.027, 2.317, -2.048], [-4.013, 2.317, -2.048], [-6.02, 5.793, -2.048], [-8.027, -4.634, -2.048], [-2.007, 5.793, -2.048], [-2.007, -1.158, -2.048], [-4.013, 0.0, -1.229], [-6.02, 3.476, -1.229], [-2.007, 3.476, -1.229], [-4.013, 6.951, -1.229], [-6.02, -3.476, -1.229], [-8.027, 0.0, -1.229], [-2.007, 10.427, -1.229], [-4.013, 0.0, 1.229], [-6.02, 3.476, 1.229], [-2.007, 3.476, 1.229], [-4.013, 6.951, 1.229], [-6.02, -3.476, 1.229], [-8.027, 0.0, 1.229], [0.0, 0.0, 1.229], [-2.007, 1.158, 2.048], [-4.013, 4.634, 2.048], [-8.027, -2.317, 2.048], [-2.007, 8.11, 2.048], [-4.013, -2.317, 2.048], [-6.02, 1.158, 2.048], [-8.027, 4.634, 2.048], [-2.007, 1.158, 4.506], [-4.013, 4.634, 4.506], [-8.027, -2.317, 4.506], [-2.007, 8.11, 4.506], [-4.013, -2.317, 4.506], [-6.02, 1.158, 4.506], [-8.027, 4.634, 4.506], [-8.027, -4.634, 5.325], [-2.007, 5.793, 5.325], [-6.02, -1.158, 5.325], [-8.027, 2.317, 5.325], [-2.007, -1.158, 5.325], [-4.013, 2.317, 5.325], [-6.02, 5.793, 5.325], [-1.998, -1.161, 7.774], [-6.034, -1.14, 7.78], [-8.043, -4.646, 7.78], [-6.027, 5.783, 7.787], [-4.005, 2.344, 7.798], [-2.0, 5.782, 7.8], [-8.037, 2.309, 7.807], [-4.003, 0.011, 8.561], [-6.041, -3.471, 8.561], [-4.018, 6.948, 8.605], [-6.033, 3.471, 8.666], [-2.017, 10.428, 8.657], [-1.985, 3.473, 8.683], [-8.037, -0.005, 8.677], [-3.998, 0.0, 11.002], [-6.074, -3.45, 11.014], [-4.052, 6.975, 11.061], [-6.04, 3.438, 11.167], [-0.078, -0.028, 11.163], [-1.959, 3.457, 11.192], [-8.039, -0.023, 11.178], [-4.072, -2.301, 11.841], [-4.016, 4.658, 11.852], [-8.053, 4.669, 11.902], [-5.966, 1.097, 11.949], [-2.065, 8.067, 12.016], [-2.092, 1.145, 12.101], [-7.98, -2.322, 12.14], [-5.748, -4.084, 14.026], [-7.685, -6.027, 13.987], [-2.783, 4.545, 14.032], [-4.613, 2.525, 14.132], [-4.175, -1.855, 14.316], [-9.287, -0.05, 14.335], [-6.192, 0.337, 14.385], [-3.012, 8.89, 14.391], [-2.766, 0.546, 14.62], [-7.496, -2.095, 14.767], [-8.185, 2.443, 15.182], [-4.261, 6.508, 15.183], [-6.209, 4.466, 15.257], [-1.209, 2.746, 15.345], [-6.693, -5.101, 16.573], [-3.752, 3.68, 16.618], [-4.701, -3.364, 16.644], [-1.742, 5.35, 16.667], [-0.647, 0.148, 16.655], [-5.763, 1.935, 16.672], [-2.693, -1.588, 16.705], [-7.747, 0.136, 16.735], [-1.205, 2.755, 18.054], [-3.207, 1.03, 17.61], [-2.207, 7.969, 17.805], [-5.213, -0.712, 17.679], [-4.216, 6.242, 17.959], [-7.215, -2.47, 17.69], [-6.223, 4.498, 18.022], [-8.227, 2.749, 17.958], [-2.729, 4.512, 19.403], [-4.648, 2.682, 19.277], [-1.735, -0.679, 19.28], [-6.678, 0.97, 19.323], [-3.756, -2.401, 19.305], [-8.712, -0.747, 19.311], [-5.767, -4.136, 19.316], [-7.709, -5.951, 19.396], [-5.228, 5.372, 20.687], [-7.236, 3.623, 20.678], [-4.218, 0.144, 20.692], [-9.231, 1.879, 20.684], [-6.229, -1.58, 20.672], [-3.208, 7.103, 20.691], [-8.228, -3.327, 20.686], [-2.203, 1.877, 20.693], [-2.641, 4.41, 22.116], [-4.721, 2.774, 21.985], [-1.685, -0.738, 22.004], [-6.75, 1.059, 22.034], [-3.71, -2.461, 22.011], [-8.704, -0.756, 22.037], [-5.759, -4.151, 22.042], [-7.752, -5.902, 22.116], [-4.204, 6.23, 23.381], [-6.23, 4.502, 23.408], [-3.192, 1.028, 23.363], [-8.232, 2.766, 23.616], [-5.211, -0.731, 23.403], [-2.204, 7.978, 23.463], [-7.221, -2.468, 23.659], [-1.201, 2.755, 23.777]]}, "structure_relaxed_in_r2scan": {"lattice_angstrom": [[-2.007, 10.427, 0.0], [-8.027, -6.951, 0.0], [1.032, -3.336, 41.402]], "species": ["Nb", "Nb", "Nb", "Nb", "Nb", "Nb", "Nb", "Nb", "Au", "Au", "Au", "Au", "Au", "Au", "Au", "Au", "Au", "Au", "Ge", "Au", "Au", "Au", "Ge", "Ge", "Ge", "Ge", "Ge", "Ge", "Ge", "Ge", "Ge", "Ge", "Ge", "Ge", "Ge", "Ge", "Ge", "Ge", "Ge", "Ge", "Ge", "Ge", "Ge", "Ge", "Ge", "Ge", "Ge", "Ge", "Ge", "Ge", "Ge", "Ge", "Ge", "Ge", "Ge", "Ge", "Ge", "Ge", "Ge", "Ge", "Ge", "Ge", "Ge", "Ge", "Ge", "Ge", "Ge", "Ge", "Ge", "Ge", "Ge", "Ge", "Ge", "Ge", "Ge", "Ge", "Ge", "Ge", "Ge", "Ge", "Ge", "Ge", "Ge", "Ge", "Ge", "Ge", "Ge", "Ge", "Ge", "Ge", "Ge", "Ge", "Ge", "Ge", "Ge", "Ge", "Ge", "Ge", "Ge", "Ge", "Ge", "Ge", "Ge", "Ge", "Ge", "Ge", "Ge", "Ge", "Ge", "Ge", "Ge", "Ge", "Ge", "Ge", "Ge", "Ge", "Ge", "Ge", "Ge", "Ge", "Ge", "Ge", "Ge", "Ge", "Ge", "Ge", "Ge", "Ge", "Ge", "Ge", "Ge", "Ge", "Ge", "Ge", "Au", "Au", "Au", "Au", "Au", "Au", "Au", "Au", "Au", "Au", "Au", "Au", "Au", "Au", "Nb", "Nb", "Nb", "Nb", "Nb", "Nb", "Nb", "Nb", "Au", "Au", "Au", "Au", "Au", "Au", "Au", "Au", "Au", "Au", "Au", "Au", "Au", "Au", "Au", "Au", "Nb", "Nb", "Nb", "Nb", "Nb", "Nb", "Nb", "Nb", "Au", "Au", "Au", "Au", "Au", "Au", "Au", "Au", "Au", "Au", "Au", "Au", "Au", "Au", "Au", "Au"], "cartesian_positions_angstrom": [[-8.753, 3.45, -16.789], [-7.741, -1.736, -16.709], [-2.7, 8.715, -16.658], [-1.741, 3.453, -16.662], [-6.749, 5.222, -16.731], [-5.75, 0.014, -16.619], [-4.778, 6.995, -16.608], [-3.744, 1.742, -16.538], [-4.247, 4.435, -15.308], [-3.184, -0.816, -15.251], [-5.362, -2.659, -15.258], [-6.473, 2.633, -15.248], [-0.915, 0.819, -15.2], [-1.785, 5.762, -14.668], [-8.03, -3.46, -14.415], [-9.012, 1.957, -14.378], [-8.249, 4.869, -14.374], [-7.069, -0.652, -14.195], [-5.814, 6.059, -14.17], [-3.567, 7.787, -14.055], [-2.661, 2.618, -14.021], [-4.826, 0.896, -13.924], [-7.913, -4.638, -12.059], [-1.972, 5.847, -12.06], [-8.052, 2.263, -12.031], [-1.983, -1.171, -11.966], [-6.035, -1.102, -11.874], [-4.018, 2.316, -11.841], [-5.971, 5.839, -11.747], [-1.912, 3.501, -11.194], [-10.004, 3.482, -11.149], [-6.062, 3.455, -11.132], [-3.98, -0.032, -11.089], [-6.016, -3.43, -11.06], [-8.046, 0.025, -11.039], [-3.92, 6.968, -11.012], [-1.996, 3.484, -8.663], [-10.038, 3.501, -8.658], [-6.038, 3.479, -8.644], [-4.003, -0.001, -8.588], [-6.016, -3.457, -8.597], [-8.036, 0.0, -8.575], [-3.979, 6.953, -8.549], [-1.995, 1.171, -7.807], [-8.033, 4.64, -7.796], [-4.009, 4.615, -7.806], [-6.021, 1.163, -7.799], [-8.026, -2.315, -7.785], [-4.001, -2.32, -7.784], [-1.993, 8.146, -7.779], [-8.027, -2.317, -5.325], [-2.007, 8.11, -5.325], [-6.02, 1.158, -5.325], [-8.027, 4.634, -5.325], [-2.007, 1.158, -5.325], [-4.013, 4.634, -5.325], [-4.013, -2.317, -5.325], [-6.02, -1.158, -4.506], [-8.027, 2.317, -4.506], [-4.013, 2.317, -4.506], [-6.02, 5.793, -4.506], [-8.027, -4.634, -4.506], [-2.007, 5.793, -4.506], [-2.007, -1.158, -4.506], [-6.02, -1.158, -2.048], [-8.027, 2.317, -2.048], [-4.013, 2.317, -2.048], [-6.02, 5.793, -2.048], [-8.027, -4.634, -2.048], [-2.007, 5.793, -2.048], [-2.007, -1.158, -2.048], [-4.013, 0.0, -1.229], [-6.02, 3.476, -1.229], [-2.007, 3.476, -1.229], [-4.013, 6.951, -1.229], [-6.02, -3.476, -1.229], [-8.027, 0.0, -1.229], [-2.007, 10.427, -1.229], [-4.013, 0.0, 1.229], [-6.02, 3.476, 1.229], [-2.007, 3.476, 1.229], [-4.013, 6.951, 1.229], [-6.02, -3.476, 1.229], [-8.027, 0.0, 1.229], [0.0, 0.0, 1.229], [-2.007, 1.158, 2.048], [-4.013, 4.634, 2.048], [-8.027, -2.317, 2.048], [-2.007, 8.11, 2.048], [-4.013, -2.317, 2.048], [-6.02, 1.158, 2.048], [-8.027, 4.634, 2.048], [-2.007, 1.158, 4.506], [-4.013, 4.634, 4.506], [-8.027, -2.317, 4.506], [-2.007, 8.11, 4.506], [-4.013, -2.317, 4.506], [-6.02, 1.158, 4.506], [-8.027, 4.634, 4.506], [-8.027, -4.634, 5.325], [-2.007, 5.793, 5.325], [-6.02, -1.158, 5.325], [-8.027, 2.317, 5.325], [-2.007, -1.158, 5.325], [-4.013, 2.317, 5.325], [-6.02, 5.793, 5.325], [-1.997, -1.159, 7.771], [-6.029, -1.136, 7.786], [-8.042, -4.632, 7.792], [-6.016, 5.783, 7.793], [-4.003, 2.351, 7.801], [-2.001, 5.796, 7.804], [-8.034, 2.317, 7.827], [-3.992, 0.018, 8.526], [-6.025, -3.476, 8.542], [-4.015, 6.956, 8.59], [-6.025, 3.472, 8.659], [-2.018, 10.444, 8.644], [-1.985, 3.491, 8.669], [-8.032, -0.002, 8.664], [-4.015, 0.008, 10.942], [-6.041, -3.443, 11.012], [-4.049, 7.003, 11.046], [-6.025, 3.435, 11.179], [-0.073, -0.007, 11.176], [-1.956, 3.468, 11.206], [-8.03, -0.005, 11.167], [-4.061, -2.267, 11.814], [-4.024, 4.696, 11.828], [-8.028, 4.668, 11.89], [-5.944, 1.088, 11.945], [-2.052, 8.081, 11.984], [-2.136, 1.151, 12.069], [-7.943, -2.323, 12.114], [-5.736, -4.072, 13.984], [-7.698, -6.034, 13.934], [-2.781, 4.52, 13.983], [-4.629, 2.486, 14.121], [-4.088, -1.893, 14.29], [-9.275, -0.059, 14.299], [-6.245, 0.318, 14.368], [-3.01, 8.872, 14.362], [-2.733, 0.56, 14.573], [-7.518, -2.136, 14.741], [-8.215, 2.461, 15.194], [-4.234, 6.476, 15.19], [-6.207, 4.456, 15.22], [-1.22, 2.742, 15.332], [-6.69, -5.11, 16.515], [-3.754, 3.665, 16.58], [-4.677, -3.343, 16.622], [-1.767, 5.369, 16.656], [-0.64, 0.118, 16.642], [-5.782, 1.901, 16.659], [-2.692, -1.596, 16.702], [-7.761, 0.13, 16.726], [-1.207, 2.748, 18.024], [-3.208, 1.027, 17.56], [-2.21, 7.965, 17.841], [-5.22, -0.722, 17.697], [-4.22, 6.234, 17.959], [-7.224, -2.484, 17.624], [-6.229, 4.494, 17.974], [-8.23, 2.751, 17.958], [-2.73, 4.497, 19.395], [-4.652, 2.68, 19.248], [-1.747, -0.671, 19.278], [-6.688, 0.972, 19.324], [-3.756, -2.414, 19.32], [-8.704, -0.775, 19.304], [-5.778, -4.138, 19.272], [-7.717, -5.951, 19.39], [-5.22, 5.376, 20.673], [-7.239, 3.624, 20.681], [-4.215, 0.145, 20.656], [-9.237, 1.876, 20.689], [-6.228, -1.591, 20.674], [-3.205, 7.095, 20.675], [-8.225, -3.333, 20.7], [-2.199, 1.871, 20.691], [-2.654, 4.415, 22.115], [-4.724, 2.774, 21.965], [-1.697, -0.739, 22.0], [-6.743, 1.05, 22.026], [-3.71, -2.47, 22.026], [-8.711, -0.755, 22.025], [-5.75, -4.171, 22.003], [-7.764, -5.904, 22.11], [-4.212, 6.218, 23.418], [-6.236, 4.501, 23.4], [-3.197, 1.034, 23.364], [-8.232, 2.762, 23.595], [-5.204, -0.727, 23.417], [-2.21, 7.963, 23.443], [-7.218, -2.477, 23.594], [-1.208, 2.75, 23.793]]}}], "notes_on_the_results": {"notes": ["at hole barriers under 0.02 eV the Fermi level is inside r²SCAN's own valence band, whose holes may hold the barrier up", "in 1 of its 4 cells the two crystals have mixed, so the interface isn't abrupt: the barrier there is that of the mixed layer found, and not of the contact's own crystal and face, and the interface energy includes the heat of that reaction, as far as this thin cell and short search let it go", "the search could add or remove atoms at the chemical potentials given, as if from a reservoir, and the interface energy includes what that gained; had the two crystals been their only source, with pure elements left over, the same cells would give 0.97 J/m², or less if those elements reacted in turn"]}, "run_times": ["structure search with the learned potential PET-MAD, 5 runs (95 to 196 atoms): 444 to 847 s each on 16 vCPUs (AMD EPYC).", "r²SCAN relaxation in our DFT code, 3 runs (95 to 99 atoms): 143 to 361 s each on 16 vCPUs (Intel Xeon).", "r²SCAN single point in our DFT code (96 atoms): 967 s on 16 vCPUs (Intel Xeon).", "r²SCAN single point in our DFT code, 2 runs (95 to 99 atoms): 171 to 214 s each on 16 vCPUs (Intel Xeon).", "r²SCAN relaxation in our DFT code (196 atoms): 212 s on 60 vCPUs (Intel Xeon).", "r²SCAN single point in our DFT code (196 atoms): 370 s on 60 vCPUs (AMD EPYC)."]}